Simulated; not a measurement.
{"property": "binding energies and charge levels of a defect pair", "host": "SiGe, ordered as zinc blende (the real alloy is random)", "formula": "SiGe", "space_group": "F-43m", "defect": "P on a site of Ge next to a vacancy of Ge", "symbol": "P_Ge–v_Ge", "method": "The defects' values and the gaps are calculated by DFT, and not measured. The main ones are the hybrid HSE06's, with r²SCAN's beside them where those were obtained. The program is the DFT code (and for some runs version 0.2.0), a plane-wave PAW code, at 420 eV, with one mean-value k-point in each supercell. In every functional the cell is held at r²SCAN's lattice, and the host's sites and the distances between them are r²SCAN's. At each charge r²SCAN relaxed many starts in the small cell (sites, bonds made or broken, spins and random moves), and the best of those in the main cell. HSE06 then relaxed the best few at the charges that might be stable, with further starts where a carrier might settle on one atom. In the main cell the lowest states' energies add r²SCAN's change from that k-point to a 2×2×2 mesh. Charged cells have Kumagai and Oba's correction (Phys. Rev. B 89, 195205), by our own code, with the static permittivity. Band edges are the perfect crystal's in the same functional, a hybrid's from a coarse mesh plus r²SCAN's change to a fine one, and they aren't shifted to the measured gap. As a check of the size, r²SCAN's lowest structures were relaxed again in the large cell. There is no spin–orbit coupling, dispersion term or vibrational energy. Each run's spin is collinear and fixed. Open shells with no net spin were tried only on dangling bonds in a covalent crystal, or where some moments had turned over by themselves. Holes on separate anions were mostly tried only with parallel spins, so their net spin is undecided.", "known_error": "Against 60 measured levels of pairs, most of them in Si and none a deep one in an oxide, this method's HSE06 missed by 0.09 eV on average and by at most 0.42, so close levels or spins may be in the wrong order, and 14 of the 60 came out metastable or at or beyond a band's edge. Against 18 measured binding energies HSE06 missed by 0.21 eV on average and by at most 0.74, nearly always binding too strongly. Other functionals' values weren't checked against measurements. Levels in wide-gap oxides and nitrides are probably less sure, since they move with the share of exact exchange. The large cell moved about 95% of r²SCAN's levels and bindings by 0.09 eV or less, though it tends to move a layered host's further. Searching 61 defects again, with three times the random moves, found a lower state in HSE06 for 5 of them, by 0.2 to 0.5 eV, and at 7 of 183 stable charges.", "definitions": "The two parts are nearest neighbours of their kinds of site, and an interstitial lies beside its partner or on an atom beside it. A binding energy is the separate parts' energy less the pair's, so it's positive where they attract. At a fixed charge the parts share it in the cheapest way that their counted states allow, which may leave a hole (h⁺) or an electron (e⁻) to the crystal. At a given Fermi level each has its own stable charge, and electrons come and go at that level. A neutral defect is the lowest of its neutral state and its charged ones with their carriers given to the crystal, at the band's edge or self-trapped. Each charge has the lowest sites, shape and spin that were found for it, so a level may join states on unlike sites. Levels are thermodynamic. Stable charges, structures and unlabelled values are HSE06's. A level at or just beyond an edge is of a localised state, and may lie inside the real gap, above all where HSE06's is too narrow. Another functional's values are for the same charges, from its own valence band, and may lie outside its own gap. They're left out where no such state was obtained in it, or its lowest isn't counted. A state isn't counted if a carrier has over 30% of its weight spread on the far half of the atoms, so shallow, hydrogen-like levels are missing, and such a donor or acceptor shows as charged across the gap. Nor is one in which the host breaks down at an extreme charge, by joining its anions with more holes than the parts bring or by further atoms leaving their sites, though most that have a milder charge's shape do count, as do most pairs with v_O at +2. Such states weren't searched in full. A state's energy is its cell's less the perfect cell's, with its electrons exchanged at the valence band's top and no reservoir for its atoms. Its nearest atoms are in Å from its middle. An atom's moment is the spin in its share of the cell, which can be a neighbour's dangling bond's. A small v is a vacancy.", "notes_with_values_in_HSE06_unless_they_name_another_method": ["Some of these results are doubtful; see the notes after them."], "band_gap_eV": {"HSE06": 1.1, "r2SCAN": 0.77}, "binding_energies": {"at_fixed_charge": [{"reaction": "P_Ge(+1) + v_Ge(0) → P_Ge–v_Ge(+1)", "binding_eV": {"HSE06": 0.14, "r2SCAN": 0.17, "r2SCAN_in_the_large_cell": 0.22}}, {"reaction": "P_Ge(+1) + v_Ge(-1) → P_Ge–v_Ge(0)", "doubt": "Undecided, since in HSE06 it would move by +0.4 eV with the rearranged states that aren't counted.", "binding_eV": {"HSE06": 0.53, "r2SCAN": 0.51, "r2SCAN_in_the_large_cell": 0.53}}, {"reaction": "P_Ge(+1) + v_Ge(-2) → P_Ge–v_Ge(-1)", "doubt": "Undecided, since in HSE06 it would move by -0.6 eV with the rearranged states that aren't counted.", "binding_eV": {"HSE06": 1.13}}], "by_fermi_level_in_HSE06": [{"fermi_level": "the valence band's top", "reaction": "P_Ge(+1) + v_Ge(0) → P_Ge–v_Ge(+1)", "binding_eV": {"HSE06": 0.14}}, {"fermi_level": "mid-gap", "reaction": "P_Ge(+1) + v_Ge(-1) + e⁻ → P_Ge–v_Ge(-1)", "binding_eV": {"HSE06": 0.86}}, {"fermi_level": "the conduction band's bottom", "reaction": "P_Ge(+1) + v_Ge(-3) → P_Ge–v_Ge(-1) + e⁻", "doubt": "Undecided, since in HSE06 it would move by +0.5 eV with the rearranged states that aren't counted.", "binding_eV": {"HSE06": 1.06}}], "between_neutral_defects_in_HSE06": {"doubt": "Undecided, since in HSE06 it would move by +0.4 eV with the rearranged states that aren't counted.", "binding_eV": {"HSE06": 1.1}, "with_their_carriers_in_the_crystal": ["P_Ge(+1)"]}, "further_apart_in_r2SCAN": {"charge": 1, "about": "Some pairings beyond nearest neighbours, on the nearest pair's kinds of site, each relaxed once at its spin, with no search. A negative energy means that it's bound more strongly.", "pairings": [{"sites_apart_Å": 5.55, "energy_above_the_nearest_pair_eV": {"r2SCAN": 0.11}}]}}, "stable_charges_in_HSE06": [1, 0, -1], "charge_transition_levels": [{"transition": "(+1/0)", "above_valence_band_eV": {"HSE06": 0.14, "r2SCAN": 0.0, "r2SCAN_in_the_large_cell": 0.02}, "below_conduction_band_in_HSE06_eV": 0.96}, {"transition": "(0/-1)", "above_valence_band_eV": {"HSE06": 0.21}, "below_conduction_band_in_HSE06_eV": 0.88}], "parts_alone": {"P_Ge": {"stable_charges_in_HSE06": [1], "charge_transition_levels": []}, "v_Ge": {"stable_charges_in_HSE06": [0, -1, -2, -3], "charge_transition_levels": [{"transition": "(0/-1)", "above_valence_band_eV": {"HSE06": 0.52, "r2SCAN": 0.34, "r2SCAN_in_the_large_cell": 0.33}, "below_conduction_band_in_HSE06_eV": 0.57}, {"transition": "(-1/-2)", "above_valence_band_eV": {"HSE06": 0.81, "r2SCAN": 0.61, "r2SCAN_in_the_large_cell": 0.63}, "below_conduction_band_in_HSE06_eV": 0.28}, {"transition": "(-2/-3)", "above_valence_band_eV": {"HSE06": 1.03}, "below_conduction_band_in_HSE06_eV": 0.06}], "levels_at_or_just_beyond_an_edge_in_HSE06": [{"transition": "(+1/0)", "above_valence_band_eV": {"HSE06": -0.07, "r2SCAN": -0.11, "r2SCAN_in_the_large_cell": -0.06}, "below_conduction_band_in_HSE06_eV": 1.17}]}}, "states": [{"method": "HSE06, with r²SCAN's change to the finer mesh in its energy", "charge": 3, "stable_for_fermi_levels_eV": null, "net_spin_μB": 0, "structure": "One P lies on a 4-fold site of Ge, with 4 Si at 2.34 to 2.37 Å. A 4-fold site of Ge is empty, 3.90 Å from the P.", "energy_eV": {"HSE06": 7839.926}, "of_which_Kumagai_Oba_correction_eV": 0.451}, {"method": "HSE06, with r²SCAN's change to the finer mesh in its energy", "charge": 2, "stable_for_fermi_levels_eV": null, "net_spin_μB": 1, "structure": "One P lies on a 4-fold site of Ge, with 4 Si at 2.33 to 2.34 Å. A 4-fold site of Ge is empty, 3.96 Å from the P. Its largest moments, in μB, are 0.50 on Si.", "energy_eV": {"HSE06": 7839.516}, "of_which_Kumagai_Oba_correction_eV": 0.148}, {"method": "HSE06, with r²SCAN's change to the finer mesh in its energy", "charge": 1, "stable_for_fermi_levels_eV": [0.0, 0.14], "net_spin_μB": 0, "structure": "One P lies on a 4-fold site of Ge, with 4 Si at 2.33 to 2.36 Å. A 4-fold site of Ge is empty, 3.95 Å from the P.", "energy_eV": {"HSE06": 7839.203}, "of_which_Kumagai_Oba_correction_eV": -0.002, "nearest_atoms": ["P 0.00 1.42 -1.38", "Si 1.06 -2.81 0.37", "Si -1.02 -2.83 2.47", "Si -1.02 0.02 0.23", "Si 1.13 -0.02 2.50", "Si 1.37 2.78 -0.07", "Si -1.35 2.74 -2.75", "Si 1.34 0.01 -2.69"], "next_state_found": {"method": "HSE06, with r²SCAN's change to the finer mesh in its energy", "higher_by_eV": {"HSE06": 0.15}, "net_spin_μB": 2, "structure": "One P lies on a 4-fold site of Ge, with 4 Si at 2.34 to 2.35 Å. A 4-fold site of Ge is empty, 3.95 Å from the P. Its largest moments, in μB, are 0.53 on Si and 0.41 on Si."}}, {"method": "HSE06, with r²SCAN's change to the finer mesh in its energy", "charge": 0, "stable_for_fermi_levels_eV": [0.14, 0.21], "net_spin_μB": 1, "structure": "One P lies on a 4-fold site of Ge, with 4 Si at 2.33 to 2.36 Å. A 4-fold site of Ge is empty, 3.95 Å from the P. Its largest moments, in μB, are 0.39 on Si.", "energy_eV": {"HSE06": 7839.338}, "of_which_Kumagai_Oba_correction_eV": 0, "nearest_atoms": ["P -1.39 -1.41 0.02", "Si 0.43 2.77 -0.98", "Si 2.41 2.81 0.94", "Si 0.13 0.07 1.05", "Si 2.67 0.09 -1.27", "Si -2.76 -2.75 1.34", "Si -2.67 -0.02 -1.33", "Si -0.05 -2.73 -1.37"], "next_state_found": {"method": "HSE06", "higher_by_eV": {"HSE06": 0.16}, "net_spin_μB": 3, "structure": "One P lies on a 4-fold site of Ge, with 4 Si at 2.34 to 2.39 Å. A 4-fold site of Ge is empty, 3.89 Å from the P. Its largest moments, in μB, are 0.46 on Si, 0.42 on Si, 0.41 on Si and 0.32 on Si."}}, {"method": "HSE06, with r²SCAN's change to the finer mesh in its energy", "charge": -1, "stable_for_fermi_levels_eV": [0.21, 1.1], "net_spin_μB": 0, "structure": "One Si lies 0.97 Å from a 4-fold site of Ge, with 3 Si at 2.54 to 2.59 Å and 3 Ge at 2.77 to 2.84 Å. One P lies on a 4-fold site of Ge, with 4 Si at 2.33 to 2.37 Å. A 4-fold site of Si is empty, 1.43 Å from the Si and 4.60 Å from the P. Those two atoms are 4.04 Å apart.", "energy_eV": {"HSE06": 7839.549}, "of_which_Kumagai_Oba_correction_eV": 0.167, "nearest_atoms": ["Si -0.07 -1.02 0.82", "P -0.66 1.22 -2.49", "Ge 1.85 0.90 0.26", "Ge -0.65 0.93 2.79", "Ge 1.86 -1.56 2.80", "Si 0.73 2.53 -1.14", "Si -2.01 2.55 -3.85", "Si 0.71 -0.15 -3.83", "Si -1.78 -0.17 -0.93", "Si 0.75 -2.73 -0.87", "Si -1.81 -2.71 1.67"], "next_state_found": {"method": "HSE06, with r²SCAN's change to the finer mesh in its energy", "higher_by_eV": {"HSE06": 0.22}, "net_spin_μB": 0, "structure": "One P lies on a 4-fold site of Ge, with 4 Si at 2.32 to 2.36 Å. A 4-fold site of Ge is empty, 3.95 Å from the P. Of the host's other atoms, these have drawn together: Si–Si from 3.92 to 2.65 Å."}}], "search": {"charges_tried": [-3, -2, -1, 0, 1, 2, 3, 4, 5], "r2SCAN_relaxations_in_the_small_cell": 390, "r2SCAN_relaxations_in_the_main_cell": 93, "HSE06_relaxations": 25}, "host_crystal": {"lattice": "relaxed in r²SCAN", "primitive_cell_Å": ["2.7725 -2.7725 0.0000", "-2.7725 0.0000 -2.7724", "2.7725 2.7725 0.0000"], "atoms_Å": ["Ge 2.7725 2.7725 0.0000", "Si 1.3863 -1.3863 -1.3862"], "static_permittivity_in_r2SCAN_xx_yy_zz": [13.0, 13.0, 13.0], "supercells": {"small": {"atoms": 64, "nearest_image_Å": 11.1}, "main": {"atoms": 216, "nearest_image_Å": 16.6, "matrix": [[3, 6, 3], [3, 0, 3], [3, 0, -3]], "k_point": [0.23, -0.23, -0.25]}, "large": {"atoms": 512, "nearest_image_Å": 22.2}}}, "notes_on_the_results": {"notes_with_values_in_HSE06_unless_they_name_another_method": ["P_Ge–v_Ge(+1) is metastable: in r²SCAN the same atoms are 1.21 eV lower as another defect, which isn't counted and wasn't itself searched. There: One Si lies on a 4-fold site of Ge, with 3 Si at 2.33 to 2.37 Å. One P lies on a 4-fold site of Ge, with 3 Si at 2.30 Å. A 4-fold site of Si is empty, 2.35 Å from the Si and 2.37 Å from the P. Those two atoms are 3.90 Å apart.", "P_Ge–v_Ge(0) is metastable: in r²SCAN the same atoms are 1.07 eV lower as another defect, which isn't counted and wasn't itself searched. There: One Si lies on a 4-fold site of Ge, with 3 Si at 2.34 Å. One P lies on a 4-fold site of Ge, with 3 Si at 2.30 Å. A 4-fold site of Si is empty, 2.46 Å from the Si and 2.38 Å from the P. Those two atoms are 3.96 Å apart. Its largest moments, in μB, are 0.56 on Si.", "P_Ge–v_Ge(0) is metastable: in HSE06 the same atoms are 0.30 eV lower as another defect, which isn't counted and wasn't itself searched. There: One Si lies 0.47 Å from a 4-fold site of Ge, with 3 Si at 2.38 to 2.51 Å and 1 Ge at 2.91 Å. One P lies on a 4-fold site of Ge, with 4 Si at 2.33 to 2.36 Å. A 4-fold site of Si is empty, 2.03 Å from the Si and 4.66 Å from the P. Those two atoms are 3.76 Å apart. Its largest moments, in μB, are 0.40 on Ge.", "P_Ge–v_Ge(-1) is metastable: in r²SCAN the same atoms are 1.28 eV lower as another defect, which isn't counted and wasn't itself searched. There: One Si lies on a 4-fold site of Ge, with 4 Si at 2.36 to 2.39 Å. One P lies on a 4-fold site of Ge, with 3 Si at 2.30 to 2.31 Å. A 4-fold site of Si is empty, 4.54 Å from the Si and 2.38 Å from the P. Those two atoms are 3.85 Å apart.", "P_Ge–v_Ge(-1) has more of the host's atoms off their sites than at +1, so its further carriers may be held by the rearranged host as much as by the defect.", "In HSE06, for Fermi levels from 0.33 to 1.10 eV, the atoms of P_Ge–v_Ge are lowest at the charge -2, by up to 1.02 eV, with an atom on or near another's site. That is taken as another defect and isn't counted, so the charges that are given as stable there are only metastable. There: One Si lies 0.34 Å from a 4-fold site of Ge, with 3 Si at 2.36 to 2.39 Å. One P lies on a 4-fold site of Ge, with 3 Si at 2.30 Å. A 4-fold site of Si is empty, 2.08 Å from the Si and 2.36 Å from the P. Those two atoms are 3.68 Å apart. Its largest moments, in μB, are 0.33 on Si.", "v_Ge(+1) is metastable: in r²SCAN the same atoms are 0.64 eV lower as another defect, which isn't counted and wasn't itself searched. There: One Si lies on a 4-fold site of Ge, with 3 Si at 2.35 Å. A 4-fold site of Si is empty, 2.45 Å from the Si. Its largest moments, in μB, are 0.56 on Si.", "v_Ge(0) is metastable: in r²SCAN the same atoms are 0.52 eV lower as another defect, which isn't counted and wasn't itself searched. There: One Si lies on a 4-fold site of Ge, with 3 Si at 2.36 to 2.41 Å. A 4-fold site of Si is empty, 2.23 Å from the Si.", "v_Ge(-1) is metastable: in r²SCAN the same atoms are 0.57 eV lower as another defect, which isn't counted and wasn't itself searched. There: One Si lies on a 4-fold site of Ge, with 3 Si at 2.35 to 2.37 Å. A 4-fold site of Si is empty, 2.33 Å from the Si. Its largest moments, in μB, are 0.43 on Si, 0.31 on Ge and -0.29 on Ge.", "v_Ge(-1) has another spin within 0.1 eV, so its spin is undecided.", "v_Ge(-2) is metastable: in r²SCAN the same atoms are 0.67 eV lower as another defect, which isn't counted and wasn't itself searched. There: One Si lies on a 4-fold site of Ge, with 3 Si at 2.36 Å. A 4-fold site of Si is empty, 2.29 Å from the Si. Its largest moments, in μB, are 0.44 on Si, 0.25 on Ge and 0.25 on Ge.", "v_Ge(-2) is metastable: in HSE06 the same atoms are 0.58 eV lower as another defect, which isn't counted and wasn't itself searched. There: One Si lies 0.77 Å from a 4-fold site of Ge, with 3 Si at 2.47 to 2.51 Å and 3 Ge at 2.91 to 3.02 Å. A 4-fold site of Si is empty, 1.63 Å from the Si.", "v_Ge(-3) is metastable: in r²SCAN the same atoms are 1.57 eV lower as another defect, which isn't counted and wasn't itself searched. There: One Si lies on a 4-fold site of Ge, with 3 Si at 2.36 to 2.37 Å. A 4-fold site of Si is empty, 2.21 Å from the Si. Its largest moments, in μB, are 0.39 on Si."]}, "run_times": ["search of many r²SCAN relaxations, four at a time, in the small cell, 15 runs (63 to 64 atoms): 130 to 1,927 s each on 16 vCPUs (AMD EPYC).", "r²SCAN relaxation, in the main cell, 95 runs: 5 to 22 s each on one H100.", "HSE06 band edges, in the primitive cell (2 atoms): 12 s on 32 vCPUs (AMD EPYC).", "r²SCAN band edges, in the primitive cell, 2 runs (2 atoms): 7 to 19 s each on 32 vCPUs (AMD EPYC).", "HSE06 relaxation, in the main cell, 26 runs: 10 to 83 s each on one H100.", "r²SCAN single point, in the main cell on 2×2×2 k-points, 25 runs: 7 to 14 s each on one H100.", "r²SCAN single point, in the main cell, 10 runs: 4 to 6 s each on one H100.", "r²SCAN relaxation, in the large cell, 4 runs: 13 to 31 s each on one H100."]}